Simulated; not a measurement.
{"formula": "Ho4Sb3", "space_group": "I-43d", "property": "relaxed structure and formation energy", "method": {"name": "r²SCAN+rVV10", "program": "our DFT code", "known_error": "On compounds with a large volume per atom in our tests, it missed measured formation enthalpies by 0.06 eV per atom and volumes by 1.7% on average. Its competing phases and elements may have used one too. Put on one zero, their energies agreed within 0.13 meV per atom in nine of ten, but about one magnetic run in fifty ended in another state."}, "notes": ["A learned potential took the relaxation's first steps, and DFT finished it. No distortion of lower symmetry was looked for, except any that an order of spins or orbitals brings, so the crystal may be unstable against one.", "The values with spin–orbit coupling rest on a further run, with no atom moved. All the others leave it out. The coupling's change in the states at the Fermi level is from a coarse mesh of k-points, which in our tests left it up to 0.06 per eV per atom off.", "The hull is built from a list of measured and predicted phases of these elements, in the same method. Most of those were relaxed by a learned potential and then loosely by DFT, which in a few left the potential's cell as it was.", "The states at the Fermi level are averaged over about 0.1 eV.", "Our list of phases has no other structure of this formula, so none was compared.", "Ho is calculated as trivalent, with its 4f electrons held in the core, so their moment and levels are left out. Its PAW file is pslibrary's, regenerated with an added f projector that was set by agreement with VASP.", "Its values with spin–orbit coupling are our DFT code's without it, plus the changes that VASP finds in r²SCAN, since our DFT code can't add it with our PAW files that hold 4f electrons in the core."], "values": {"formation_energy_eV_per_atom": -1.163, "energy_above_hull_meV_per_atom": 40, "band_gap_eV": 0.0, "states_at_fermi_level_per_eV_per_atom": 0.9, "unenhanced_sommerfeld_coefficient_mJ_per_K2_per_mol_of_atoms": 2.11, "density_g_per_cm3": 9.12, "volume_Å3_per_atom": 26.67, "magnetic_order_without_4f_moments": "none", "formation_energy_with_spin_orbit_eV_per_atom": -1.16, "band_gap_with_spin_orbit_eV": 0.0, "states_at_fermi_level_with_spin_orbit_per_eV_per_atom": 0.92, "dimensions_of_bonding": 3, "is_polar": false, "nearest_neighbours_Å": {"Ho–Sb": 3.03}, "neighbours": {"Ho": "6 Sb (3 at 3.03 and 3 at 3.25 Å) and 3 Ho at 3.48 Å", "Sb": "8 Ho (4 at 3.03 and 4 at 3.25 Å)"}, "lowest_mixture_of_other_formulas": [{"formula": "Ho5Sb3", "space_group": "P6_3/mcm", "share_of_atoms": 0.571, "formation_energy_eV_per_atom": -1.083, "structure_is_from": "the Materials Project"}, {"formula": "HoSb", "space_group": "Fm-3m", "share_of_atoms": 0.429, "formation_energy_eV_per_atom": -1.363, "structure_is_from": "the Materials Project"}], "energy_above_that_mixture_meV_per_atom": 40}, "measured": ["Measured at an unlisted temperature: a = 9.072 Å (Hohnke and Parthé, Acta Crystallographica 21, 435, 1966; COD 2310913). The relaxed volume is the same. In the measured cell, the relaxed fractional coordinates put every atom within 0.03 Å of its measured place.", "Measured: volume 26.67 Å³/atom (diffraction)."], "structure": {"cell": {"a": 9.072}, "sites": [["Ho", "16c", 0.0723, 0.0723, 0.0723], ["Sb", "12a", 0.375, 0, 0.25]], "relaxed_in": "r²SCAN+rVV10", "before_relaxation": {"source": "a measured one from the Crystallography Open Database", "space_group": "I-43d", "cell": {"a": 9.072}, "sites": [["Ho", "16c", 0.074, 0.074, 0.074], ["Sb", "12a", 0.375, 0, 0.25]]}}, "notes_on_the_results": {"notes": ["The formation energy is relative to hcp Ho (with weak ferromagnetic 5d moments in r²SCAN+rVV10; another order or stacking of that metal may lie slightly lower) and rhombohedral Sb.", "The relaxed crystal is itself among the listed phases, one from the Materials Project, and the Materials Project or the COD lists a sample in its space group.", "Formation energies here have false steps from one lanthanide to the next. The energy above the hull mostly cancels these steps. These calculations overstate the lanthanides' contraction. In our r²SCAN tests against measured cells, insulators' volumes were typically 2% too large with Pr or Nd and 1 to 2% too small with Dy to Tm, against 0.5% too large with Y, La or Lu.", "No lower state came from starting with parallel or opposed spins. The first, coarse run had moments, which died in the relaxation.", "In r²SCAN+rVV10 the crystal came out without moments, but a metal with much Ho can have a lower state with weak 5d moments, as the element has. Its formation energy, and any height above the hull, would then be slightly too high."]}, "run_times": {"relaxation_and_ground_state": ["Our DFT code, r²SCAN+rVV10 single point, 7 runs (14 atoms): from 15 s (5×5×5 k-mesh, light settings) to 52 s (5×5×5 k-mesh, spin-polarised, light settings) on 4 vCPUs (AMD EPYC), summing to 3.6 min.", "Our DFT code, r²SCAN+rVV10 single point, 8 runs (spin-polarised, light settings): from 11 s (14 atoms, 5×5×5 k-mesh) to 19 s (28 atoms, 54 k-points) on 16 vCPUs (AMD EPYC), summing to 2.2 min.", "Our DFT code, r²SCAN+rVV10 relaxation, 2 runs (14 atoms, 5×5×5 k-mesh, spin-polarised, 4 steps): 33 to 42 s each on 16 vCPUs (AMD EPYC).", "Our DFT code, r²SCAN+rVV10 single point with band energies (14 atoms, 5×5×5 k-mesh, bands at 39 k-points): 18 s on 16 vCPUs (AMD EPYC)."]}}